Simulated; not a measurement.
{"formula": "NaGaNpO5", "space_group": "C2/c", "property": "magnetic ground state among collinear orders", "method": {"name": "r²SCAN", "program": "dft", "known_error": "On compounds of Ce, Yb and the actinides in our tests, it told rightly whether a magnet has a net moment or is an antiferromagnet in 29 of 41, and gave moments to 30 of 43 that have no magnetic order."}, "notes": ["The moments are spins alone, and a site's is that within a sphere whose radius is about 0.4 of its atom's shortest bond.", "A label such as O2 counts that element's sites, in the structure's order.", "The values with spin–orbit coupling rest on a further run, with no atom moved and the spins started along c. All the others leave it out. A small change in an actinide's spin doesn't show that the coupling matters little.", "A partly filled 5f shell has several states in r²SCAN, and a calculation can end in one that is up to 0.1 eV per atom above the lowest, with another gap and another ranking of the magnetic orders.", "The moments on neptunium are the spins alone, without the orbital moment, which opposes the spin and is usually as large or larger. The real moments on neptunium, and their order, may be quite different, or they may vanish.", "r²SCAN puts the filled 5f levels of neptunium too high and the empty ones too low, so the real gap may be much wider than r²SCAN's, as it was by 1.5 to 2 eV in our tests of three dioxides.", "With spin–orbit coupling a gap in r²SCAN is usually too narrow, so it needn't be nearer the real one than the gap without."], "caution": "Some of these results are doubtful; see the notes after them.", "values": {"magnetic_order": "antiferromagnetic", "kind_of_order_is_decided_in_this_method": true, "net_moment_μB_per_formula_unit": 0.0, "site_moments_μB": {"Np": [1.02, -1.02], "O2": [0.04, -0.04], "O3": [0.04, -0.04]}, "with_spin_orbit": {"sizes_of_spin_moments_μB": {"Np": 0.94}}, "without_it_on_the_same_k_points": {"sizes_of_spin_moments_μB": {"Np": 1.02}}, "list_of_orders": [{"order": "the ground state's order (spins opposed in all of the Np–Np pairs at 3.91 Å and all at 5.80 Å)", "energy_meV_per_magnetic_atom": -5.3}, {"order": "spins opposed in all of the Np–Np pairs at 3.91 Å and none at 5.80 Å", "energy_meV_per_magnetic_atom": -4.9}, {"order": "spins opposed in all of the Np–Np pairs at 3.91 Å and half at 5.80 Å", "energy_meV_per_magnetic_atom": -4.8}, {"order": "spins opposed in half of the Np–Np pairs at 3.91 Å and all at 5.80 Å", "energy_meV_per_magnetic_atom": -2.7}, {"order": "parallel spins", "energy_meV_per_magnetic_atom": 0}]}, "structure": {"cell": {"a": 6.934, "b": 9.291, "c": 7.82, "beta": 114.96}, "sites": [["Na", "4e", 0, 0.3347, 0.25], ["Ga", "4e", 0, 0.6889, 0.25], ["Np", "4a", 0, 0, 0], ["O", "4e", 0, 0.0807, 0.25], ["O", "8f", 0.1122, 0.1969, 0.6229], ["O", "8f", 0.1939, 0.4361, 0.9168]], "relaxed_in": "r²SCAN", "starting_structure": "a calculated one from the Alexandria database"}, "ground_state": {"method": "r²SCAN", "program": "dft", "energy_above_hull_meV_per_atom": 67}, "notes_on_the_results": {"notes": ["By their coarse meshes of k-points, the list's energies can be several meV off.", "Spins are opposed in all of the Np–Np pairs at 3.91 Å. The spins form alternating (1 0 −1) layers, 3.1 Å apart.", "This is the lowest state found from nine collinear starts. The list's distances and energies, per Np, are from rougher runs with fewer k-points, on the structure relaxed from parallel spins. With the full k-points, and relaxed only where that promised a gain, this state lies 5.3 meV per Np below parallel spins. Relaxing this order promised next to no gain, so its structure is the one to which the parallel start relaxed. The list leaves out further states, from −2.3 up.", "The ground state's band edges weren't searched for again with spin–orbit coupling, so its gap with that may be too wide."]}}